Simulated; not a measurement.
{"formula": "ZrTi4Co5", "space_group": "P4/mmm", "property": "orbital make-up of the electronic states", "method": {"name": "r²SCAN, with Löwdin's projections of the states", "program": "our DFT code", "known_error": "In our tests on 61 crystals, our DFT code and VASP agreed within 0.05 eV on a centre and 1 point on a share nine times in ten, but another choice of orbitals often changes a share by 10 to 60% of itself, and typically moves a centre by 0.1 eV, or by 0.3 for an early metal's d and 0.7 for a metal's p."}, "notes": ["Our DFT code projects the states on free atoms' orbitals, made orthogonal by Löwdin's method, and our own script averages over energy, so counts and shares are approximate.", "A shell's centre is the mean energy of the middle 80% of its filled states, over all its element's atoms, and its marks are the means around their 10% and 90% points. Its count includes its share of the bonds, so a formally empty shell has one too.", "Energies are from the Fermi level, and states are counted down to −12 eV, or −17 for Zr 4d and Ti 3d. A shell may have gaps between its marks, so its centre is a mean and needn't be a level. Weight in a distant band can pull a mark far out, and the centre too.", "Densities of states are of both spins, and are converged to about 5%, except beside narrow peaks and in dips. Those at the Fermi level are averaged over about 0.1 eV, so beside a steep edge they take in its tail.", "The rest of the states lies in shells that aren't named, such as most elements' outer s, or in no orbital, as between the atoms. Most metals' empty p shells aren't projected on, so their neighbours' counts and shares take in part of that weight.", "The remaining notes are on the crystal's structure and ground state.", "r²SCAN puts the magnetic metals Cr, Fe and Co too low in energy beside many of their compounds, so one that has been made can seem unstable, most of all where that element is among its competing phases.", "r²SCAN can give a metal moments that are too large, or that the real one lacks, and can choose the wrong order."], "caution": "The crystal's structure or ground state is in some doubt; see the notes after the results.", "values": {"filled_shells": {"Zr 4d": {"electrons_per_atom": 3.3, "centre_eV": -2.36, "lower_mark_eV": -4.3, "upper_mark_eV": -0.4}, "Ti 3d": {"electrons_per_atom": 2.9, "centre_eV": -2.32, "lower_mark_eV": -4.1, "upper_mark_eV": -0.6}, "Co 3d": {"electrons_per_atom": 7.8, "centre_eV": -2.58, "lower_mark_eV": -3.9, "upper_mark_eV": -1.4}}, "states_at_the_fermi_level_per_eV_per_atom": 0.55, "mean_states_per_eV_per_atom_in_ranges_from_the_fermi_level": {"−1.5 to 0 eV": 0.75, "−0.3 to 0 eV": 0.54, "0 to 0.3 eV": 0.6, "0 to 1.5 eV": 1.28}, "shares_at_the_fermi_level_percent": {"Ti 3d": 49, "Co 3d": 18, "Zr 4d": 15, "the rest": 18}, "states_at_the_fermi_level_per_eV_per_atom_of_its_element": {"Zr 4d": 0.84, "Ti 3d": 0.68, "Co 3d": 0.19}}, "structure": {"cell": {"a": 3.022, "c": 15.266}, "sites": [["Zr", "1a", 0, 0, 0], ["Ti", "2g", 0, 0, 0.208], ["Ti", "2g", 0, 0, 0.4028], ["Co", "1d", 0.5, 0.5, 0.5], ["Co", "2h", 0.5, 0.5, 0.1158], ["Co", "2h", 0.5, 0.5, 0.3061]], "relaxed_in": "r²SCAN", "starting_structure": "a calculated one from the Alexandria database"}, "ground_state": {"method": "r²SCAN", "program": "our DFT code", "energy_above_hull_meV_per_atom": 17, "magnetic_order": "ferromagnetic", "kind_of_order_is_decided_in_this_method": false}, "notes_on_the_results": {"notes": ["Within 1.5 eV of the Fermi level the density of states, per eV and atom and averaged over about 0.1 eV, is highest (2.47) at +1.25 eV. Within 1.5 eV of the Fermi level it is lowest (0.43) at −0.60 eV.", "The remaining notes are on the crystal's structure and ground state.", "The magnetic order is undecided, since the lowest states are too close to rank with confidence."]}, "run_times": {"this_property": ["Our DFT code, r²SCAN single point with density of states (10 atoms, 432 k-points, 2,420-point k-mesh for the density of states, spin-polarised): 40 s on 16 vCPUs (AMD EPYC)."]}}